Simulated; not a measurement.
{"formula": "Sc4CoPd2Ag", "space_group": "R-3m", "property": "plasma frequency and Fermi velocity", "method": {"name": "r²SCAN", "program": "The DFT code and BoltzTraP2 26.3.1", "known_error": "In our tests on 28 metals, its plasma frequencies missed the measured ones by 13% in the median and were mostly too high, most of all in the magnets Fe and FeSn, at 1.7 and 2.6 times the measured."}, "notes": ["BoltzTraP2 interpolated the bands from 1456 irreducible k-points. The sums over the Fermi surface are at 300 K, without spin–orbit coupling. The plasma frequency is Drude's, unscreened. All electrons are taken to have one mean free path λ, which isn't calculated. Correlations that make electrons heavier are left out.", "These are the figures of the magnetic order that is given, and can change much with that order.", "The remaining notes are on the crystal's structure and ground state.", "r²SCAN puts the magnetic metals Cr, Fe and Co too low in energy beside many of their compounds, so one that has been made can seem unstable, most of all where that element is among its competing phases.", "r²SCAN can give a metal moments that are too large, or that the real one lacks, and can choose the wrong order."], "structure": {"cell": {"a": 4.655, "c": 22.853}, "sites": [["Sc", "6c", 0, 0, 0.1195], ["Sc", "6c", 0, 0, 0.3705], ["Co", "3a", 0, 0, 0], ["Pd", "6c", 0, 0, 0.2498], ["Ag", "3b", 0, 0, 0.5]], "relaxed_in": "r²SCAN", "starting_structure": "a calculated one from the Alexandria database"}, "values": {"plasma_frequency_eV": 2.87, "rms_fermi_velocity_1e5_m_per_s": 3.31, "resistivity_times_mean_free_path_1e-16_ohm_m2": 21.2, "lowest_plasma_frequency_eV": 2.1, "highest_plasma_frequency_eV": 3.19, "resistivity_times_mean_free_path_along_best_axis_1e-16_ohm_m2": 17.5, "resistivity_times_mean_free_path_along_worst_axis_1e-16_ohm_m2": 37.2}, "ground_state": {"method": "r²SCAN", "program": "dft", "energy_above_hull_meV_per_atom": 34, "magnetic_order": "antiferromagnetic"}, "notes_on_the_results": {"notes": ["The plasma frequency is 3.19 eV in the ab plane and 2.10 along c, with a root mean square of 2.87. On their own k-mesh, these sums have 0.52 states per eV and atom at the Fermi level.", "The resistivity times λ is 17.5 × 10⁻¹⁶ Ω m² in the ab plane and 37.2 along c, with a harmonic mean of 21.2."]}, "run_times": {"this_property": ["r²SCAN single point with band energies, 13 runs (16 atoms, 392 k-points, spin-polarised): from 37 s (bands at 30 k-points) to 1.7 min (bands at 320 k-points) on 16 vCPUs (AMD EPYC), summing to 16 min.", "BoltzTraP2, band interpolation and Boltzmann transport, 5 runs (16 atoms, 14 bands): from 5 s (30 irreducible k-points) to 21 s (1,456 irreducible k-points) on 4 vCPUs (AMD EPYC), summing to 44 s.", "Together these used 4.3 vCPU-hours."]}}